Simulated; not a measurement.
{"formula": "PdTe2", "space_group": "P-3m1", "property": "dilute substitutional solute", "of": {"solute": "V"}, "method": {"name": "r²SCAN+rVV10 supercell, relaxed in a fixed cell and corrected for its strain", "program": "dft", "known_error": "In pure non-magnetic metals, plain r²SCAN missed 22 measured heats of solution by 0.13 eV on average and up to 0.5, 32 changes of volume by 0.6 Å³ and up to 3.8, with transition metals' the worst, and 18 bindings with a vacancy by 0.07 eV and up to 0.2, and all three heats at saturation were 0.3 to 0.7 eV too high; no compound was checked."}, "notes": ["One atom of V took the place of one of Pd or Te in a supercell of 54 atoms that repeats every 12.2 Å, and the atoms were relaxed in the fixed cell. Each of two unlike sites was calculated.", "The values leave out spin–orbit coupling."], "structure": {"cell": {"a": 4.052, "c": 5.161}, "sites": [["Pd", "1a", 0, 0, 0], ["Te", "2d", "1/3", "2/3", 0.2658]], "relaxed_in": "r²SCAN+rVV10", "starting_structure": "a measured one from the Crystallography Open Database"}, "values": {"replaces": "Pd", "heat_of_solution_from_its_element_eV": -1.02, "chemical_potential_of_the_replaced_atom_for_that_heat_from_its_element_eV": -1.05, "heat_of_solution_at_saturation_eV": 0.62, "change_of_volume_Å3_per_solute_atom": 0.9, "solute_moment_μB": 2.2}, "ground_state": {"method": "r²SCAN+rVV10", "program": "dft", "energy_above_hull_meV_per_atom": 0, "magnetic_order": "none"}, "notes_on_the_results": {"notes": ["Its heat of solution on Pd is −1.02 eV, counted from bcc V (space group Im-3m), so dissolving it gives off heat. That is for the growth of the host that favours the solute most, with a chemical potential, counted from the element at 0 K, of −1.05 eV for Pd, in equilibrium with elemental Te. The heat would be 0.68 eV on Te, in the growth that favours each. So those differences needn't be site preferences. The V prefers the site of Pd to that of Te by 2.00 eV where the host is grown poorest in Pd, and the site of Pd to that of Te by 1.10 eV where it is poorest in Te. At saturation the heat on Pd is 0.62 eV, with chemical potentials, counted from the elements at 0 K, of −1.04 eV for V and −0.45 eV for Pd, in equilibrium with solid VTe₂ (structure by analogy). That heat depends on how stable solid VTe₂ really is, for which only a predicted structure was used. The higher the heat at saturation, the less dissolves.", "With the V on Pd, relaxing moves the nearest atoms: 6 Te by 0.02 Å outwards. The V stays on the site, and as nearest neighbours has 6 Te at 2.73 Å. By the cell's stress and the host's bulk modulus, each atom of V would swell the crystal by 0.9 Å³, or 4% of a mean atom's volume. The V has a moment of 2.18 μB. A real solute's may fluctuate or be screened, which this calculation can't show, and its size and heat depend on it. The cell has a net moment of 2.48 μB, along the solute's.", "On Te the V would change the volume by −5.1 Å³, has a moment of 2.60 μB, and has 3 Pd at 2.84 Å and 3 Te at 2.86 Å.", "No site between the atoms was calculated. Each cell was relaxed again after the V had been pushed 0.3 Å off its place, so that no symmetry could hold it. That gained no more than 0.02 eV. A lower form may still have been missed. Zero-point motion and the entropy of vibrations are left out."]}, "run_times": {"this_property": ["Choice of a supercell: 3 s on 16 vCPUs (AMD EPYC).", "r²SCAN+rVV10 single point (3 atoms, 2,250 k-points): 11 s on 4 vCPUs (AMD EPYC).", "r²SCAN+rVV10 single point, 2 runs (3 atoms, 2,250 k-points): 13 to 15 s each on 4 vCPUs (AMD EPYC).", "r²SCAN+rVV10 single point, 4 runs (54 atoms, spin-polarised): from 36 s (16 k-points) to 2.9 min (5×5×5 k-mesh) on 16 vCPUs (AMD EPYC), summing to 6.4 min.", "r²SCAN+rVV10 relaxation in a fixed cell, 8 runs (54 atoms, 16 k-points): from 20 s (5 steps) to 6.1 min (spin-polarised, 7 steps) on 16 vCPUs (AMD EPYC), summing to 15 min.", "Together these used 5.8 vCPU-hours.", "Its runs, timed or not, include those on the perfect crystal, but not any shared ones behind its elements' energies and its competing phases."]}}